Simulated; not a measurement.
{"material": "amorphous Si₆₄Ge₃₆ oxide", "nominal_atomic_percent": {"Ge": 12.0, "O": 66.67, "Si": 21.33}, "how_its_cells_were_made": "The learned potential PET-MAD-S 1.6 cooled 6 melts of about 100 atoms (starting temperature 3900 to 4500 K) at 87 to 99 K/ps, with its pressure corrected to DFT's, to 45% of their starting temperature, and then to 300 K in a few ps. VASP, in r²SCAN+rVV10 without spin, then relaxed each glass's atoms and volume at 0 K. Springs kept the hot anions from pairing. So fast a quench leaves more disorder than a real glass has, and the composition may really crystallise or unmix.", "cell": "Number 4 of 6. One cell's values scatter about the glass's.", "atoms_in_the_cell": {"Ge": 12, "O": 66, "Si": 21}, "structure": {"method": "A learned potential's quench, last relaxed in r²SCAN+rVV10 by our DFT code.", "cubic_cell_side_angstrom": 11.327, "positions_angstrom": {"Ge": [[4.19, 4.25, 6.0], [6.21, 0.54, 5.74], [7.61, 9.46, 3.07], [9.58, 3.74, 8.38], [5.45, 8.73, 5.41], [7.55, 4.55, 3.54], [1.44, 11.14, 11.27], [2.66, 8.9, 1.86], [4.21, 6.74, 0.35], [10.44, 5.61, 2.91], [5.51, 9.53, 0.95], [3.34, 2.06, 1.45]], "O": [[4.12, 9.86, 1.95], [3.04, 7.2, 1.6], [0.51, 4.51, 0.01], [9.01, 4.66, 2.6], [5.58, 7.83, 0.54], [1.73, 9.52, 0.53], [8.27, 2.96, 9.2], [7.79, 1.11, 6.16], [2.7, 0.94, 0.29], [10.85, 8.62, 4.66], [6.28, 0.15, 8.65], [5.99, 7.39, 6.36], [10.46, 6.06, 4.59], [3.87, 2.99, 4.84], [3.11, 1.3, 2.99], [4.83, 5.13, 0.39], [5.22, 1.53, 6.8], [10.4, 7.24, 6.89], [2.87, 0.48, 5.42], [0.26, 2.39, 1.62], [11.11, 0.3, 0.2], [1.39, 7.13, 5.64], [10.57, 9.75, 8.93], [1.76, 9.14, 3.33], [6.17, 4.33, 2.52], [8.72, 7.89, 8.79], [1.24, 10.42, 7.14], [2.24, 3.37, 9.75], [10.58, 6.8, 1.66], [8.03, 6.01, 6.96], [8.14, 10.17, 9.95], [11.24, 11.07, 3.9], [3.4, 6.99, 10.16], [6.06, 10.18, 6.17], [5.85, 4.67, 6.34], [3.75, 10.97, 7.8], [9.38, 3.26, 6.72], [9.78, 1.65, 4.68], [2.55, 3.61, 1.45], [7.07, 3.7, 0.11], [6.9, 10.27, 1.71], [1.28, 5.74, 9.11], [10.76, 9.37, 2.1], [9.7, 8.5, 11.18], [5.33, 0.81, 4.26], [4.96, 2.5, 1.04], [1.53, 10.93, 9.57], [2.09, 1.66, 7.62], [5.55, 10.41, 10.78], [11.18, 3.38, 8.96], [7.66, 3.21, 4.64], [8.56, 10.6, 4.02], [3.55, 5.71, 5.28], [9.45, 2.44, 0.13], [3.43, 3.93, 7.53], [9.66, 5.44, 8.76], [0.57, 4.73, 2.69], [7.22, 5.98, 4.47], [3.73, 8.39, 5.36], [4.24, 1.89, 9.14], [6.25, 8.71, 3.85], [1.43, 8.35, 8.9], [9.49, 0.86, 2.19], [3.15, 6.94, 7.57], [7.27, 1.13, 10.86], [8.49, 8.15, 2.32]], "Si": [[5.74, 3.93, 1.0], [9.85, 8.22, 1.42], [2.98, 2.71, 8.49], [0.96, 3.83, 1.41], [7.99, 2.56, 10.75], [6.74, 6.0, 6.02], [6.85, 11.1, 10.11], [4.88, 0.75, 8.19], [0.2, 9.53, 3.51], [9.31, 9.09, 9.71], [2.44, 0.2, 6.97], [2.31, 6.99, 8.96], [11.13, 7.25, 5.46], [10.39, 1.5, 1.02], [8.65, 2.36, 5.59], [0.92, 4.31, 9.78], [0.84, 9.82, 8.62], [2.97, 7.06, 5.97], [9.76, 0.38, 3.71], [9.2, 6.69, 7.83], [3.79, 1.41, 4.45]]}}, "density": {"method": "The volume that VASP's r²SCAN+rVV10 gave after the learned potential's quench.", "known_error": "It was 4% from the measured density (root mean square) in 45 oxide glasses and dense films.", "g_per_cm3": 2.88}, "thermal_conductivity": {"method": "Calculated by the harmonic theory of Allen and Feldman, in r²SCAN+rVV10 without spin, by our plane-wave PAW DFT code. That relaxed the cell's atoms again at its volume, to 0.003 eV/Å, and found its force constants by perturbation theory, at 500 eV and Γ. They were interpolated to 4×4×4 wavevectors, with the long-ranged forces of the Born charges. A mode's diffusivity sums its couplings to the others by the heat flux, and we gave that sum's delta function a Gaussian's standard deviation of 1.4 meV, which is four spacings of the lower half of the modes. The modes have Bose–Einstein statistics, and the structure is frozen at every temperature. Anharmonicity, the long free paths of sound waves, any electrons' heat and a film's interfaces are left out.", "known_error": "It usually reads low, and it failed its check on films. For about 55 bulk oxide glasses at room temperature, it gave a median 0.8 of the measured value, and 0.65 to 1.1 for eight in ten. About a quarter of those were measured as diffusivities, which we multiplied by our own heat capacities. For 19 oxide and nitride films the median was 0.8 too, but that range was 0.5 to 1.6, and it predicted the changes between one laboratory's films no better than assuming none. In–Zn and In–Ga–Zn oxides read 0.45 to 0.75, and no oxide of Hf or Zr could be checked. Other temperatures are nearly unchecked, and the cold values can be much lower still, as Si₃N₄'s was at 100 K.", "at_300_k_w_per_m_k": 0.801, "along_x_y_and_z_at_300_k_w_per_m_k": [0.83, 0.827, 0.746], "by_temperature_w_per_m_k": {"100 K": 0.465, "150 K": 0.607, "200 K": 0.696, "250 K": 0.756, "300 K": 0.801, "400 K": 0.862, "500 K": 0.9, "600 K": 0.926}}, "dielectric_response": {"method": "Perturbation theory in r²SCAN+rVV10 by our DFT code, on a shifted 2×2×2 mesh, with the ions' part from the harmonic modes at Γ. One soft mode can dominate that part in a cell.", "known_error": "These weren't themselves checked against measurements. In 356 oxide cells both constants were a median 2% above those of a method in VASP, whose static constant erred by about 25% against measured oxides. That one was 1.6 to 1.8 times too high for five of nine films with much La or Zr, and only 0.4 to 0.6 of the four highest measured constants, those of Nb₂O₅, SrTa₂O₆, LaLuO₃ and a bismuth borate.", "electronic_dielectric_constant": 2.37, "static_dielectric_constant": 4.46, "mean_born_charges_e": {"Ge": 3.22, "O": -1.64, "Si": 3.32}}, "run_times": ["r²SCAN+rVV10 relaxation, perturbation theory with a field and Allen–Feldman sums in our DFT code (99 atoms): 477 s on 16 vCPUs (AMD EPYC)."]}